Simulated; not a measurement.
{"formula": "Mg2AgAuAs2", "space_group": "Pm", "property": "plasma frequency and Fermi velocity", "method": {"name": "r²SCAN", "program": "The DFT code and BoltzTraP2 26.3.1", "known_error": "In our tests on 28 metals, its plasma frequencies missed the measured ones by 13% in the median and were mostly too high, most of all in the magnets Fe and FeSn, at 1.7 and 2.6 times the measured."}, "notes": ["BoltzTraP2 interpolated the bands from 6882 irreducible k-points. The sums over the Fermi surface are at 300 K, without spin–orbit coupling. The plasma frequency is Drude's, unscreened. All electrons are taken to have one mean free path λ, which isn't calculated. Correlations that make electrons heavier are left out."], "caution": "Some of these results are doubtful; see the notes after them.", "values": {"plasma_frequency_eV": 0.98, "rms_fermi_velocity_1e5_m_per_s": 3.67, "resistivity_times_mean_free_path_1e-16_ohm_m2": 203, "lowest_plasma_frequency_eV": 0.91, "highest_plasma_frequency_eV": 1.03, "resistivity_times_mean_free_path_along_best_axis_1e-16_ohm_m2": 182, "resistivity_times_mean_free_path_along_worst_axis_1e-16_ohm_m2": 230}, "structure": {"cell": {"a": 7.615, "b": 4.412, "c": 14.589, "beta": 100.21}, "sites": [["Mg", "1a", 0, 0, 0], ["Mg", "1a", 0.2472, 0, 0.7512], ["Mg", "1a", 0.4955, 0, 0.4989], ["Mg", "1a", 0.7488, 0, 0.2509], ["Mg", "1b", 0.0053, 0.5, 0.5034], ["Mg", "1b", 0.2516, 0.5, 0.253], ["Mg", "1b", 0.5012, 0.5, 0.9991], ["Mg", "1b", 0.7549, 0.5, 0.7521], ["Ag", "1a", 0.063, 0, 0.1888], ["Ag", "1a", 0.5629, 0, 0.6884], ["Ag", "1a", 0.8134, 0, 0.4396], ["Ag", "1b", 0.5621, 0.5, 0.188], ["Au", "1a", 0.3134, 0, 0.9386], ["Au", "1b", 0.0646, 0.5, 0.6895], ["Au", "1b", 0.3129, 0.5, 0.439], ["Au", "1b", 0.8142, 0.5, 0.9387], ["As", "1a", 0.123, 0, 0.376], ["As", "1a", 0.3755, 0, 0.1275], ["As", "1a", 0.6256, 0, 0.8752], ["As", "1a", 0.8737, 0, 0.6261], ["As", "1b", 0.127, 0.5, 0.8769], ["As", "1b", 0.3795, 0.5, 0.6278], ["As", "1b", 0.6291, 0.5, 0.3764], ["As", "1b", 0.8765, 0.5, 0.1278]], "relaxed_in": "r²SCAN", "starting_structure": "a calculated one from the Open Quantum Materials Database"}, "ground_state": {"method": "r²SCAN", "program": "dft", "energy_above_hull_meV_per_atom": 126, "magnetic_order": "none"}, "notes_on_the_results": {"notes": ["The plasma frequency is 1.03 eV at 6° from a, 1.00 along b and 0.91 at 6° from the normal to the ab plane, with a root mean square of 0.98. On their own k-mesh, these sums have 0.055 states per eV and atom at the Fermi level.", "The resistivity times λ is 182 × 10⁻¹⁶ Ω m² at 5° from a, 203 along b and 230 at 5° from the normal to the ab plane, with a harmonic mean of 203.", "In this method it has few carriers, whose number rests on a slight overlap of the bands, so these figures are only rough.", "The remaining notes are on the crystal's structure and ground state.", "The ground state's bands, in r²SCAN, touch or overlap only slightly, and that functional can close a real gap."]}, "run_times": {"this_property": ["r²SCAN single point with band energies, 22 runs (24 atoms, 100 k-points): from 35 s (bands at 50 k-points) to 8.9 min (bands at 764 k-points) on 16 vCPUs, summing to 1.7 h.", "BoltzTraP2, band interpolation and Boltzmann transport, 5 runs (24 atoms): from 3 s (10 bands, 50 irreducible k-points) to 37 s (10 bands, 2,398 irreducible k-points) on 4 vCPUs (AMD EPYC), summing to 53 s.", "BoltzTraP2, band interpolation and Boltzmann transport (24 atoms, 10 bands, 6,882 irreducible k-points): 2.0 min on 32 vCPUs (AMD EPYC).", "Together these used 29 vCPU-hours."]}}